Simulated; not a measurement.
{"formula": "Pd12AgAl3", "space_group": "P4/mmm", "property": "relaxed structure and formation energy", "method": {"name": "r²SCAN", "program": "dft", "known_error": "On alloys and other crystals with few anions or none in our tests, it missed measured formation enthalpies by 0.05 eV per atom and volumes by 1.5% on average. Its competing phases and elements may have used any of our builds. Put on one zero, their energies agreed within 0.13 meV per atom in nine of ten, but about one magnetic run in fifty ended in another state."}, "notes": ["A learned potential took the relaxation's first steps, and DFT finished it. No distortion of lower symmetry was looked for, except any that an order of spins or orbitals brings, so the crystal may be unstable against one.", "The hull is built from a list of measured and predicted phases of these elements, in the same method. Most of those were relaxed by a learned potential and then loosely by DFT, which in a few left the potential's cell as it was.", "In our tests the cohesive energies of 22 transition metals missed by 0.4 eV per atom on average, and a compound carries its elements' errors in proportion.", "The states at the Fermi level are averaged over about 0.1 eV.", "A label such as Pd1 counts that element's sites, in the structure's order.", "The formation energy is relative to fcc Pd (ferromagnetic in r²SCAN, unlike the real metal; the moments lower that metal by about 10 meV per Pd atom), fcc Ag and fcc Al.", "Our list of phases has no other structure of this formula, so none was compared."], "values": {"formation_energy_eV_per_atom": -0.46, "energy_above_hull_meV_per_atom": 49, "cohesive_energy_eV_per_atom": 4.39, "band_gap_eV": 0.0, "states_at_fermi_level_per_eV_per_atom": 0.79, "unenhanced_sommerfeld_coefficient_mJ_per_K2_per_mol_of_atoms": 1.85, "density_g_per_cm3": 10.32, "volume_Å3_per_atom": 14.75, "magnetic_order": "none", "dimensions_of_bonding": 3, "is_polar": false, "nearest_neighbours_Å": {"Pd–Al": 2.7, "Pd–Pd": 2.71, "Pd–Ag": 2.77}, "neighbours": {"Pd1": "4 Ag at 2.77 Å and 8 Pd at 2.82 Å [cuboctahedron]", "Pd2 and Pd3": "8 Pd at 2.71 to 2.73 Å and 4 Al at 2.77 Å [cuboctahedron]", "Pd4": "2 Al at 2.70 Å, 8 Pd (2 at 2.71, 4 at 2.77 and 2 at 2.82 Å) and 2 Ag at 2.82 Å [cuboctahedron]", "Pd5": "8 Pd (2 at 2.72, 2 at 2.73 and 4 at 2.77 Å) and 4 Al at 2.73 Å [cuboctahedron]", "Ag": "12 Pd (4 at 2.77 and 8 at 2.82 Å) [cuboctahedron]", "Al1 and Al2": "12 Pd at 2.70 to 2.77 Å [cuboctahedron]"}, "shortest_distances_of_other_pairs_Å": {"Al–Al": 3.8, "Ag–Al": 3.89, "Ag–Ag": 3.92}, "lowest_mixture_of_other_formulas": [{"formula": "Pd5Al", "space_group": "Pnma", "share_of_atoms": 0.604, "formation_energy_eV_per_atom": -0.463, "structure_is_from": "the Materials Project"}, {"formula": "Pd13Al5", "space_group": "C2/m", "share_of_atoms": 0.312, "formation_energy_eV_per_atom": -0.714, "structure_is_by_analogy": true}, {"formula": "PdAg3", "space_group": "P4/mmm", "share_of_atoms": 0.083, "formation_energy_eV_per_atom": -0.075, "structure_is_by_analogy": true}], "energy_above_that_mixture_meV_per_atom": 49}, "structure": {"cell": {"a": 3.917, "c": 15.375}, "sites": [["Pd", "1a", 0, 0, 0], ["Pd", "1b", 0, 0, 0.5], ["Pd", "2g", 0, 0, 0.2535], ["Pd", "4i", 0, 0.5, 0.132], ["Pd", "4i", 0, 0.5, 0.3765], ["Ag", "1c", 0.5, 0.5, 0], ["Al", "1d", 0.5, 0.5, 0.5], ["Al", "2h", 0.5, 0.5, 0.2531]], "relaxed_in": "r²SCAN", "before_relaxation": {"source": "a calculated one from the Alexandria database", "space_group": "P4/mmm", "cell": {"a": 3.942, "c": 15.622}, "sites": [["Pd", "1a", 0, 0, 0], ["Pd", "1b", 0, 0, 0.5], ["Pd", "2g", 0, 0, 0.2537], ["Pd", "4i", 0, 0.5, 0.1321], ["Pd", "4i", 0, 0.5, 0.3764], ["Ag", "1c", 0.5, 0.5, 0], ["Al", "1d", 0.5, 0.5, 0.5], ["Al", "2h", 0.5, 0.5, 0.2527]]}}, "notes_on_the_results": {"notes": ["No lower state came from starting with parallel or opposed spins."]}, "run_times": {"relaxation_and_ground_state": ["The learned potential PET-MAD, first guess at the structure, which DFT may not use (16 atoms): 11 s on 4 vCPUs (AMD EPYC).", "r²SCAN single point, 2 runs (16 atoms): 14 s (36 k-points, spin-polarised) and 29 s (243 k-points, light settings) on 4 vCPUs (Intel Xeon).", "r²SCAN single point, 13 runs (16 atoms): from 5 s to 26 s (both of those: 243 k-points, spin-polarised, light settings) on 16 vCPUs, summing to 2.9 min.", "r²SCAN relaxation (16 atoms, 196 k-points, 5 steps): 18 s on 16 vCPUs (Intel Xeon).", "r²SCAN single point with band energies (16 atoms, 196 k-points, bands at 111 k-points): 15 s on 16 vCPUs (Intel Xeon).", "Together these used 59 vCPU-minutes."]}}